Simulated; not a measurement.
{"material": "amorphous Ge₄₀Si₂₃S₃₇", "family": "infrared chalcogenide glasses", "design": {"base": "Ge", "second": "S", "second_percent": 37, "third": "Si", "third_percent": 23, "fourth": null, "fourth_percent": 0}, "nominal_atomic_percent": {"Ge": 40.0, "S": 37.0, "Si": 23.0}, "method": "One cell of this glass, which learned potentials quenched from the melt and DFT then relaxed. One cell's values scatter about the glass's. The melts were cooled under a load, which was chosen to bring six trial glasses near their measured densities. So fast a quench leaves more disorder than a real glass has, and the composition may really crystallise or unmix. VASP then calculated the cells in r²SCAN+rVV10 at one k-point, without spin. A cell counts as relaxed if no force is over 0.15 eV/Å. A learned potential proposes how the ions follow a strain or a field, and directions in which it slides are pinned. That can leave one cell's modulus a fifth too high. The moduli are Voigt's averages, an upper bound. Neighbours are counted within 0.4 Å of the sum of their covalent radii but not across four-membered rings, and their means are over the atoms. The mean bond length averages each kind of bond's median. The formation energy is from the elements' crystals and molecules, whose runs had their own cutoff and k-meshes, with no correction. The electrons' responses are plain r²SCAN's. The spectrum is of independent electrons on a finer mesh, with the empty bands raised by HSE06's shift. Tauc's line is fitted where α is 100,000 to 400,000 per cm. The index is at 1550 nm, from that spectrum alone. The index leaves out the defects' absorption, below the Tauc gap or under 0.25 eV in r²SCAN. A nearly gapless cell's index can be a fifth from the others'.", "check_against_measurements": {"summary": "Against measurements on chalcogenide films and glasses, this method's mean error, and its root-mean-square error in a change, were: density 3% low and 4% (32 cases, and 1 with no value); Young's modulus 14% low and 20% (32 cases); index 7% high and 11% (18 cases); dielectric constant κ 4% high and 24% (8 cases, and 2 with no value); Tauc gap 22% low and 29% (27 cases). Over amorphous materials of all sorts, they were 1% high and 2% for 50 bond lengths, and 1% high and 13% for 53 coordination numbers. Between like materials the Tauc gap did no better than predicting no change. There were too few cases to judge dielectric constant κ. No formation energy or thermal conductivity was compared.", "properties": {"density": {"bar": "met", "least_change_taken_as_resolved": "10%"}, "Young's modulus": {"bar": "missed, with an error in a change of 20%, against a bar of 13% and 44% for predicting no change", "least_change_taken_as_resolved": "22%"}, "refractive index": {"bar": "missed, with an error in a change of 11%, against a bar of 3.5% and 22% for predicting no change", "least_change_taken_as_resolved": "13%"}, "mean bond length": {"bar": "missed, with an error in a change of 2.7% among films, against a bar of 2% and 22% for predicting no change", "least_change_taken_as_resolved": "4%"}, "mean coordination number": {"bar": "missed, with an error in a change of 13% (15% among films), against a bar of 10% and 69% for predicting no change", "least_change_taken_as_resolved": "17%"}}, "failed": {"Tauc gap, between like materials": "an error in a change of 29%, against a bar of 9% and 24% for predicting no change"}}, "atoms_in_the_cell": {"Ge": 40, "S": 37, "Si": 23}, "density_g_per_cm3": 3.301, "youngs_modulus_gpa": 51.139, "mean_coordination": 3.26, "mean_bond_length_angstrom": 2.337, "formation_energy_ev_per_atom": -0.186, "static_dielectric_constant": 12.181, "refractive_index": 3.175, "tauc_gap_ev": 0.845, "bulk_modulus_gpa": 31.875, "shear_modulus_gpa": 20.744, "electronic_dielectric_constant": 9.152, "hse06_gap_between_levels_at_gamma_ev": 1.142, "failures": [], "structure_from_the_learned_potential": {"cubic_cell_side_angstrom": 13.348, "positions_angstrom": {"Ge": [[7.455, 7.884, 12.52], [1.543, 11.772, 4.443], [0.733, 4.866, 7.048], [1.141, 1.516, 10.009], [5.258, 6.492, 4.412], [2.923, 1.737, 0.34], [4.129, 10.032, 8.489], [7.1, 8.712, 6.597], [2.445, 3.409, 2.08], [5.306, 10.411, 6.293], [2.634, 6.472, 7.621], [12.264, 0.156, 9.622], [1.982, 3.107, 11.779], [5.133, 9.337, 1.711], [5.431, 1.947, 0.513], [7.62, 5.504, 11.716], [0.959, 7.076, 10.846], [7.287, 9.179, 2.823], [0.276, 9.656, 8.293], [0.027, 12.008, 8.048], [5.12, 8.19, 9.748], [4.853, 5.899, 6.766], [3.143, 9.86, 5.138], [2.517, 12.539, 0.701], [11.202, 2.655, 6.602], [0.823, 5.259, 12.56], [0.986, 9.603, 10.596], [4.578, 10.97, 12.977], [3.909, 4.243, 10.656], [6.612, 6.935, 8.233], [12.977, 6.074, 8.981], [10.737, 5.497, 9.834], [6.705, 1.659, 2.777], [3.777, 8.236, 3.455], [5.712, 3.997, 12.293], [3.053, 11.093, 10.465], [12.838, 12.591, 5.772], [3.244, 6.558, 10.037], [2.322, 8.893, 7.223], [6.24, 9.707, 11.374]], "S": [[6.842, 0.408, 7.967], [10.467, 0.956, 8.381], [9.613, 11.508, 6.626], [7.644, 11.068, 10.121], [2.291, 0.497, 3.787], [0.696, 11.444, 2.307], [9.001, 4.713, 13.314], [10.166, 8.617, 8.651], [9.052, 10.969, 0.358], [11.251, 12.177, 11.154], [5.022, 3.657, 6.828], [4.084, 3.246, 3.606], [12.307, 4.943, 0.509], [10.385, 7.616, 1.449], [8.075, 3.476, 8.547], [12.166, 7.349, 5.813], [12.092, 9.994, 0.127], [0.573, 3.556, 3.318], [6.072, 12.817, 0.119], [3.433, 13.195, 7.359], [2.098, 8.866, 0.334], [8.397, 1.023, 11.139], [0.89, 12.798, 12.425], [12.139, 0.742, 2.693], [10.902, 3.391, 10.75], [9.802, 1.574, 5.146], [10.704, 7.152, 11.464], [9.203, 6.558, 4.586], [5.361, 7.507, 0.207], [10.853, 9.826, 3.715], [5.019, 0.192, 10.622], [1.834, 2.932, 8.169], [13.342, 1.5, 5.971], [8.713, 0.906, 1.596], [0.096, 7.943, 2.724], [7.412, 3.872, 3.024], [6.061, 12.176, 4.988]], "Si": [[10.974, 0.004, 4.326], [10.371, 8.274, 5.136], [8.331, 5.475, 9.36], [9.65, 11.456, 4.46], [7.037, 13.104, 10.003], [5.475, 4.703, 2.891], [0.414, 1.545, 3.844], [9.315, 9.418, 6.869], [2.5, 5.48, 0.941], [3.993, 3.062, 8.58], [4.838, 0.88, 8.593], [12.987, 11.13, 11.893], [8.709, 8.884, 0.986], [7.794, 12.38, 1.452], [2.095, 12.802, 9.0], [7.482, 11.392, 3.573], [10.61, 6.096, 13.278], [4.825, 5.406, 0.703], [9.406, 2.298, 9.746], [0.378, 9.553, 1.377], [7.322, 7.601, 4.54], [2.073, 7.47, 2.025], [12.082, 7.982, 7.864]]}}, "structure_relaxed_by_dft": {"cubic_cell_side_angstrom": 13.357, "positions_angstrom": {"Ge": [[7.416, 7.905, 12.52], [1.46, 11.728, 4.368], [0.783, 4.829, 7.079], [1.21, 1.481, 9.991], [5.273, 6.476, 4.414], [2.973, 1.714, 0.269], [4.108, 10.001, 8.476], [7.042, 8.738, 6.61], [2.5, 3.379, 2.029], [5.237, 10.455, 6.276], [2.635, 6.462, 7.644], [12.32, 0.155, 9.614], [1.985, 3.106, 11.738], [5.084, 9.391, 1.767], [5.508, 1.944, 0.558], [7.642, 5.519, 11.716], [0.964, 7.113, 10.885], [7.268, 9.207, 2.813], [0.254, 9.652, 8.291], [0.046, 12.017, 8.017], [5.141, 8.2, 9.756], [4.856, 5.879, 6.764], [3.094, 9.845, 5.117], [2.491, 12.559, 0.696], [11.193, 2.674, 6.586], [0.844, 5.263, 12.566], [1.009, 9.641, 10.604], [4.556, 11.034, 13.04], [3.92, 4.27, 10.641], [6.612, 6.912, 8.24], [13.025, 6.068, 9.009], [10.759, 5.504, 9.846], [6.841, 1.657, 2.786], [3.779, 8.193, 3.467], [5.738, 4.001, 12.288], [3.12, 11.076, 10.488], [12.836, 12.571, 5.74], [3.241, 6.594, 10.051], [2.301, 8.878, 7.221], [6.169, 9.741, 11.398]], "S": [[6.864, 0.404, 7.953], [10.528, 0.984, 8.388], [9.559, 11.514, 6.654], [7.593, 11.06, 10.099], [2.263, 0.453, 3.772], [0.424, 11.431, 2.344], [9.0, 4.73, 13.347], [10.133, 8.647, 8.704], [9.089, 10.975, 0.36], [11.272, 12.21, 11.142], [5.035, 3.633, 6.806], [4.147, 3.187, 3.549], [12.35, 4.978, 0.536], [10.366, 7.616, 1.459], [8.135, 3.48, 8.497], [12.114, 7.325, 5.867], [12.106, 9.913, 0.06], [0.667, 3.55, 3.32], [6.146, 12.897, 0.138], [3.455, 13.242, 7.322], [2.114, 8.922, 0.401], [8.432, 1.014, 11.117], [0.832, 12.851, 12.46], [12.103, 0.837, 2.733], [10.88, 3.407, 10.816], [9.75, 1.535, 5.186], [10.757, 7.156, 11.484], [9.177, 6.55, 4.619], [5.328, 7.529, 0.205], [10.821, 9.826, 3.779], [5.047, 0.238, 10.623], [1.868, 2.868, 8.115], [13.333, 1.503, 5.982], [8.836, 0.911, 1.607], [0.099, 7.923, 2.749], [7.47, 3.89, 3.107], [5.955, 12.191, 4.865]], "Si": [[10.964, 0.015, 4.349], [10.33, 8.266, 5.196], [8.352, 5.468, 9.352], [9.624, 11.474, 4.486], [7.048, 13.117, 9.994], [5.523, 4.685, 2.885], [0.421, 1.551, 3.864], [9.272, 9.423, 6.918], [2.526, 5.481, 0.934], [4.018, 3.068, 8.567], [4.871, 0.887, 8.585], [12.999, 11.149, 11.905], [8.699, 8.888, 0.973], [7.856, 12.416, 1.433], [2.151, 12.74, 8.962], [7.476, 11.437, 3.555], [10.625, 6.106, 13.295], [4.86, 5.438, 0.705], [9.433, 2.315, 9.747], [0.337, 9.542, 1.403], [7.325, 7.632, 4.538], [2.074, 7.461, 2.035], [12.05, 7.971, 7.916]]}}, "run_times": ["melt and quench on a learned NEP in LAMMPS, and an anneal on PET-MAD-S 1.6, 6 runs (100 atoms): 1,095 to 1,325 s each on 4 vCPUs (AMD EPYC).", "r²SCAN+rVV10 relaxation in VASP, 6 runs (100 atoms): 246 to 749 s each on 16 vCPUs (AMD EPYC, Intel Xeon).", "r²SCAN response to a field in VASP, 4 runs (100 atoms): 1,038 to 2,689 s each on 16 vCPUs (AMD EPYC, Intel Xeon).", "r²SCAN+rVV10 force constants in VASP, 4 runs (100 atoms): 375 to 799 s each on 16 vCPUs (AMD EPYC, Intel Xeon).", "r²SCAN+rVV10 elastic constants in VASP, 6 runs (100 atoms): 681 to 1,419 s each on 16 vCPUs (AMD EPYC).", "HSE06 levels in VASP, 4 runs (100 atoms): 96 to 146 s each on 16 vCPUs (AMD EPYC, Intel Xeon).", "r²SCAN optical spectrum in VASP, 4 runs (100 atoms): 305 to 348 s each on 16 vCPUs (Intel Xeon)."]}